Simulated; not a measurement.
{"formula": "Th3Si2", "space_group": "P4/mbm", "property": "relaxed structure and ground state", "method": {"name": "r²SCAN+rVV10", "program": "dft", "spin_orbit_shift_from": {"band gap": "r²SCAN+rVV10+SOC", "formation energy": "r²SCAN+rVV10+SOC"}, "in_general": "The crystal is relaxed with density functional theory in a plane-wave PAW code, using r²SCAN+rVV10, with spin. That is r²SCAN, a meta-GGA functional, with the nonlocal rVV10 term for dispersion forces. DFT starts from a learned potential's guess (PET-MAD or PET-OMat) where that lies near the starting structure, and from the starting structure too where the guess goes far. A few collinear magnetic orders are tried wherever a moment survives, and the relaxation keeps the starting symmetry unless such an order lowers it. All this is at 0 K, for perfectly ordered crystals, without zero-point energy, spin–orbit coupling or a Hubbard U."}, "notes": ["Thorium has no stable isotope, so this crystal is radioactive."], "values": {"volume_Å3_per_atom": 25.45, "density_g_per_cm3": 9.82, "formation_energy_eV_per_atom": -0.691, "cohesive_energy_eV_per_atom": 6.43, "band_gap_eV": 0.0, "formation_energy_with_spin_orbit_eV_per_atom": -0.704, "band_gap_with_spin_orbit_eV": 0.0, "magnetic_order": "none"}, "structure": {"cell": {"a": 7.831, "c": 4.15}, "sites": [["Th", "2a", 0, 0, 0], ["Th", "4h", 0.1809, 0.6809, 0.5], ["Si", "4g", 0.3877, 0.8877, 0]], "relaxed_in": "r²SCAN+rVV10", "starting_structure": "a calculated one from the Materials Project", "before_relaxation": {"space_group": "P4/mbm", "cell": {"a": 7.867, "c": 4.156}, "sites": [["Th", "2a", 0, 0, 0], ["Th", "4h", 0.1811, 0.6811, 0.5], ["Si", "4g", 0.3875, 0.8875, 0]]}}, "notes_on_the_results": {"notes": ["Relaxed Th₃Si₂: space group P4/mbm, 10 atoms in the primitive cell, 25.45 Å³ per atom, 9.82 g/cm³", "Neighbours: Th1 has 4 Si at 3.16 Å and 8 Th at 3.54 Å. Th2 has 6 Si (2 at 3.09 and 4 at 3.14 Å) and 11 Th (4 at 3.54 and 7 at 4.01 to 4.15 Å). Si has 1 Si at 2.49 Å and 8 Th (2 at 3.09, 4 at 3.14 and 2 at 3.16 Å).", "Formation energy: −0.691 eV per atom, from fcc Th (space group Fm-3m) and Si (space group Fd-3m).", "Cohesive energy: 6.43 eV per atom, from free atoms. The elements' own are Th 6.35, Si 4.82. Th's measured enthalpy of sublimation is 6.2 eV (the OECD NEA's Chemical Thermodynamics). The method's error in an element's own can carry over to a compound's. The calculated values leave out spin–orbit coupling, which hardly changes the cohesive energy of this crystal. That estimate combines the change in its formation energy with those in the elements' own cohesive energies.", "Magnetism: no moments. No lower state came from starting with parallel or opposed spins.", "Band gap (r²SCAN+rVV10): none, so it is a metal. The density of states at the Fermi level, averaged over about 0.1 eV, is 0.80 per eV per atom.", "In r²SCAN+rVV10 it is a metal with spin–orbit coupling and without it. The coupling lowers the density of states at the Fermi level by 0.04 per eV per atom, to 0.76.", "In r²SCAN+rVV10 the coupling lowers the formation energy by 0.013 eV per atom, to −0.704."]}, "run_times": {"this_calculation": ["The learned potential PET-MAD, first guess at the structure, which DFT may not use (10 atoms): 13 s on 4 vCPUs (AMD EPYC).", "r²SCAN+rVV10 single point, 7 runs (10 atoms): from 7 s (192 k-points, light settings) to 17 s (160 k-points, spin-polarised, light settings) on 4 vCPUs, summing to 87 s.", "r²SCAN+rVV10 single point, 4 runs (spin-polarised, light settings): from 7 s (10 atoms, 160 k-points) to 26 s (20 atoms, 80 k-points) on 16 vCPUs, summing to 64 s.", "r²SCAN+rVV10 relaxation (10 atoms, 160 k-points, 5 steps): 11 s on 16 vCPUs (AMD EPYC).", "r²SCAN+rVV10 single point with band energies (10 atoms, 180 k-points, bands at 108 k-points): 15 s on 16 vCPUs (Intel Xeon).", "r²SCAN+rVV10 single point with density of states (10 atoms, 108 k-points, 864-point k-mesh for the density of states): 48 s on 16 vCPUs (Intel Xeon).", "r²SCAN+rVV10+SOC single point with density of states (10 atoms, 108 k-points, 864-point k-mesh for the density of states): 2.3 min on 16 vCPUs (Intel Xeon).", "Together these used 81 vCPU-minutes."]}}